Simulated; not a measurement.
{"formula": "LaYNi2Si4", "space_group": "Amm2", "property": "optical response and colour of a metal", "method": {"name": "r²SCAN", "program": "dft", "known_error": "In our tests on 21 metals, its reflectance near 633 nm missed the measured one by 4 percentage points in the median, but by 19 to 28 in copper, TiN and AuAl₂, and in an earlier test by 38 in VN."}, "notes": ["The spectrum is that of independent particles, without local fields or spin–orbit coupling. The free electrons' damping isn't calculated, but taken as 0.1 eV. The transitions between bands are smeared by 0.1 eV, and their lifetimes, which would smooth peaks and dips, are left out.", "A reflectance is a flat surface's at normal incidence, and the colour is that of its mirror reflection in daylight. They and ε are means over polarisations. The film is free-standing and has that mean ε, and the sunlight is AM1.5G. The sphere is far smaller than the wavelength, and a value for a range is a mean over photon energy.", "r²SCAN misplaces the f levels of La, so the transitions from or to them are unreliable.", "The lowest plasmon is taken as the first energy at which ε₁ rises through zero with an ε₂ under 2, or under 5 if that zero is sharp. The strongest peak of energy loss can lie far higher. Over 8 eV ε₁ often grazes zero, so the plasmon can be many eV wide, and another zero could have counted. Its energy hasn't been tested against measurement."], "values": {"unscreened_plasma_energy_of_free_electrons_eV": 4.43, "least_unscreened_plasma_energy_over_polarisations_eV": 3.46, "polarisation_of_plasmon_and_onset": "along a", "lowest_plasmon_eV": 15.85, "interband_onset_eV": null, "reflectance_percent": {"450 nm": 46, "550 nm": 48, "633 nm": 49, "650 nm": 49}, "permittivity_at_633_nm": {"ε1": 2.7, "ε2": 17}, "interband_ε2": {"0.5 eV": 44, "0.75 eV": 22, "1 eV": 18, "1.25 eV": 19, "1.5 eV": 18, "2 eV": 17, "3 eV": 13, "5 eV": 10}, "colour_CIELAB": {"L*": 75, "a*": 1, "b*": 2, "C*": 3}, "sunlight_absorbed_by_an_opaque_piece_percent": 46, "daylight_through_a_10_nm_film_percent": 28, "width_of_hyperbolic_range_eV": 0.0, "absorption_of_a_small_sphere_in_water_um2_per_um3": {"400 to 700 nm": 16, "700 to 1350 nm": 7.0}, "mean_interband_ε2_from_800_to_2500_nm": 21}, "structure": {"cell": {"a": 4.027, "b": 4.108, "c": 16.505}, "sites": [["La", "2a", 0, 0, 0], ["Y", "2b", 0.5, 0, 0.2147], ["Ni", "2a", 0, 0, 0.7858], ["Ni", "2b", 0.5, 0, 0.4249], ["Si", "2a", 0, 0, 0.354], ["Si", "2a", 0, 0, 0.6496], ["Si", "2b", 0.5, 0, 0.5688], ["Si", "2b", 0.5, 0, 0.8542]], "relaxed_in": "r²SCAN", "starting_structure": "a calculated one from the Open Quantum Materials Database"}, "ground_state": {"method": "r²SCAN", "program": "dft", "energy_above_hull_meV_per_atom": 8, "magnetic_order": "none"}, "notes_on_the_results": {"notes": ["The free electrons' plasma energy is 4.43 eV (5.0 along a, 4.7 along b and 3.5 along c). The plasmon is given for light polarised along a, where the crystal conducts best. That polarisation's ε₁ first rises through zero at 2.01 eV, but with an ε₂ of 16 that is too damped to count as a plasmon. The lowest zero that is sharp, or has little loss, is the plasmon at 15.85 eV.", "For light polarised along a, the ε₂ of the transitions between bands is already over 1 at 0.3 eV, the lowest energy that is looked at, so no onset is given. A clear window, in which it stays under 1 just above the plasmon, is looked for only where the plasmon lies under 5 eV.", "At 633 nm, by axis, ε is −0.41 + 16i along a, 3.5 + 18i along b and 5.1 + 19i along c. Depending on the polarisation, it reflects 51% along a, 49% along b and 49% along c, a contrast of 2 points.", "The absorption of a small sphere of it in water has no strong, clear peak between 0.5 and 5 eV, but rises to 47 μm² per μm³ by 5 eV. The sphere's plasmon needs ε₁ near −3.5 and a small ε₂.", "From 4.29 eV to 5.26 eV, ε₁ is negative for one polarisation and positive for another, and that is the widest of several such stretches. But to count as hyperbolic it has to be larger in size than ε₂ in both, and no such range is 0.05 eV wide. Within that stretch it comes nearest at 4.64 eV, where ε is −0.03 + 11i along a, 1.9 + 10i along b and −0.68 + 10i along c."]}, "run_times": {"this_property": ["r²SCAN single point with independent-particle optics (8 atoms, 448 k-points, 224-point k-mesh for the optics, 106 bands, k·p interpolation between the k-points): 1.7 min on 4 vCPUs (AMD EPYC)."]}}